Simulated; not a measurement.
{"formula": "Tm10Mn13C18", "space_group": "I-43m", "property": "Bader charges", "method": {"name": "r²SCAN, with Bader's analysis of the density", "program": "our DFT code", "known_error": "In our tests on ten compounds of lanthanides with 4f in the core, our DFT code's charge on the lanthanide was 0.03 to 0.08 e higher than VASP's, and no other element's differed by more."}, "notes": ["Sites are numbered by element in the order of the structure's list, and are given only where an element's atoms differ by 0.05 e or more.", "A Bader charge is not an oxidation state: in a salt it's usually smaller, and in an alloy it also counts how the atoms share the space.", "Our own script averages the atoms' charges, and gives any maximum of the density on a bond between two like atoms of a non-metal or metalloid to those atoms.", "Electrons between the atoms, as in an electride, count as an atom's unless the density has a maximum there.", "The remaining notes are on the crystal's structure and ground state.", "Tm is calculated as trivalent, with its 4f electrons held in the core, so their moment and levels are left out. Its PAW file is pslibrary's, regenerated with an added f projector that was set by agreement with VASP.", "r²SCAN can give a metal moments that are too large, or that the real one lacks, and can choose the wrong order."], "caution": "The crystal's structure or ground state is in some doubt; see the notes after the results.", "values": {"mean_charges_e": {"Tm": 1.82, "Mn": 0.58, "C": -1.43}, "charges_of_unlike_sites_e": {"Mn1": 0.51, "Mn2": 0.59, "C1": -1.06, "C2": -1.62}, "mean_basin_volumes_Å3": {"Tm": 13.2, "Mn": 11.1, "C": 12.7}}, "structure": {"cell": {"a": 10.031}, "sites": [["Tm", "8c", 0.2059, 0.2059, 0.2059], ["Tm", "12d", 0.25, 0.5, 0], ["Mn", "2a", 0, 0, 0], ["Mn", "24g", 0.0786, 0.0786, 0.7385], ["C", "12e", 0.4314, 0, 0], ["C", "24g", 0.2401, 0.2401, 0.4627]], "relaxed_in": "r²SCAN", "starting_structure": "a calculated one from the Materials Project"}, "ground_state": {"method": "r²SCAN", "program": "our DFT code", "energy_above_hull_meV_per_atom": 0, "magnetic_order_without_4f_moments": "antiferromagnetic", "kind_of_order_is_decided_in_this_method": false}, "notes_on_the_results": {"notes": ["The remaining notes are on the crystal's structure and ground state.", "The magnetic order is undecided, since the orders that were compared may have ended in different structures or states.", "In its magnetic order, a distortion shifts atoms by up to 0.04 Å, which is averaged out in the structure that is given."]}, "run_times": {"this_property": ["Our DFT code, r²SCAN single point with Bader charges (82 atoms, 108 k-points, spin-polarised): 36 min on 32 vCPUs (AMD EPYC)."]}}